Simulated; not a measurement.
{"step": "Ru(acac)2(CO)2* → Ru(acac)(CO)2* + acac*", "abbreviations": {"acac": "acetylacetonate, C5H7O2"}, "face": "RuAl(110)", "about": "Part of a network of reactions for the thermal atomic layer deposition of RuAl on itself. The slab was cut from the crystal at rev-vdW-DF2's lattice (a = 2.993 Å), and is 6.3 Å thick, with its lowest 50% of atoms held and Al and Ru outermost. In rev-vdW-DF2 its surface energy is 42% above that of the lowest face that was tried, (100), at chemical potentials midway between those of the film's equilibria with its two neighbouring solids. In rev-vdW-DF2's tests of this slab with Cl, CO and an adatom, a finer k-mesh than the energies' moved an energy of adsorption by up to 0.007 eV (0.4%), a wider cell (where the site was the same) by 0.01 eV (0.6%), and more held layers by 0.05 eV (2.7%), where the percentages are of those energies' mean size. The clean slab has no moment in rev-vdW-DF2, but r²SCAN+rVV10 has a magnetic state that is 1 meV an atom lower, which isn't used.", "method": "Plane-wave PAW DFT in our DFT code. rev-vdW-DF2 made the structures and vibrations, from starts that learned potentials proposed, and r²SCAN+rVV10, optB88-vdW and RPBE are single points on those structures. optB88-vdW is close kin to rev-vdW-DF2, so their agreement shows little, and RPBE has no dispersion, so it binds large fragments too weakly. A star marks what is adsorbed. Each fragment is alone in its cell on a clean face, where a film that grows is crowded and rough. Energies are electronic, with no zero-point energy unless they say so. The slab is Al56Ru56, with its lowest 56 atoms held, in a cell of 1.77 nm² by 27.5 Å, with a dipole correction. Its k-mesh is 2×2 shifted for structures and 3×3 shifted for energies, which are extrapolated from a Gaussian smearing of 0.2 eV. Each energy had a search for lower electronic states. rev-vdW-DF2's also tested for a magnet, and the other methods have spin only where it found one. Wavenumbers are with the slab held still, so by the reduced mass the stretch of a bond to one of its atoms is too low, by up to about half where that atom is much the lighter. Reactants and products are each at their lowest found, and apart, from runs that aren't among those timed here. For a metal complex that any cycle doses, a whole silane, H2, O2, O3 and N2O, that is only among the forms in which it lands from the gas. Free molecules and solids were relaxed in rev-vdW-DF2 too, in cells and meshes of their own, and each method has one cutoff for them and the slab. Atoms count as bonded within 1.22 times the sum of their covalent radii plus 0.1 Å, and hollows of different stacking aren't told apart.", "search": "The learned potential PET-MAD began 32 scans, and refined the lowest. Another learned potential climbed from 32 copies of the lowest tops. DFT tried 1 of the lowest paths, and a lower one may exist. Moves between sites and conformers are taken to be faster than the step. One calculator jumped between all these structures, which is the likely cause of any warning on its trajectory's energy.", "known_errors": ["Against 15 barriers of small molecules on Ru, Rh, Ir and NiAl, derived from measurements (three are those of functionals that match molecular beams, one of them RPBE), the mean absolute error was 0.41 eV (46% of the mean size) in rev-vdW-DF2, 0.50 (55%) in r²SCAN+rVV10, 0.35 (39%) in optB88-vdW and 0.16 (18%) in RPBE. On average rev-vdW-DF2 put the 7 from the gas 0.56 eV (77%) too low, the 5 splittings on the surface 0.29 eV (31%) too low and the 3 recombinations 0.28 eV (22%) too high. In rev-vdW-DF2, 29 differences between them of over 0.2 eV (0.87 on average) were 58% off, and 86% had the right sign. So rev-vdW-DF2 missed our pass mark (0.2 eV and 25%, with differences under 50% off and 85% right in sign). RPBE met it. Trends between faces are barely tested. No measured case had a halogen, a precursor or a large ligand, or was on Mo or a silicide.", "In all 26 whole reactions that were checked against tabulated enthalpies (of metal halides, carbonyls and RuO₄), all four methods put the way from the gaseous precursor to the film too far uphill, by a mean 1.6 to 1.9 eV a molecule (47% to 57% of the mean size). Their spread doesn't show this error, and how it's shared among the steps is unknown.", "A random 162 steps were searched again on PET-MAD alone, about three times as hard and from another seed. In rev-vdW-DF2 its top was over 0.1 eV lower (about 14% of a typical barrier) in 24, and that much higher in 11. Only 10 of the lower ones were converged saddles that lead to the products, and those were at most 0.5 eV lower.", "As a test of the program alone, VASP made r²SCAN+rVV10 single points on the same structures for 1099 steps of smaller fragments without spin. Its barriers differed from our DFT code's by a mean 0.004 eV (0.6% of their mean size), and by at most 0.03."], "outcome": "The top is a saddle that was converged on DFT's forces, with a negative curvature along its mode. DFT relaxations from its two sides gave the structures before and after it. Those could stop at 0.05 eV/Å, so either may be a shelf and no true minimum. It's the highest point of a path of several stages, not all of which DFT followed.", "top_above_the_reactants_eV": {"rev-vdW-DF2": 0.67, "r²SCAN+rVV10": 0.8, "optB88-vdW": 0.73, "RPBE": 0.59, "range": "0.21 eV, 30% of their mean size (0.13 eV without RPBE)"}, "top_above_the_free_molecule_eV": {"rev-vdW-DF2": -2.43, "r²SCAN+rVV10": -2.89, "optB88-vdW": -2.28, "RPBE": 0.79, "range": "3.68 eV, 175% of their mean size (0.61 eV without RPBE)", "signs": "differ, but only by RPBE's"}, "reaction_energy_eV": {"rev-vdW-DF2": -1.62, "r²SCAN+rVV10": -1.44, "optB88-vdW": -1.52, "RPBE": -1.4, "range": "0.22 eV, 15% of their mean size (0.18 eV without RPBE)", "signs": "agree"}, "rates": {"about": "By transition-state theory, at kT/h over the highest in free energy of the top and the two sides, with no tunnelling, diffusion or count of equivalent paths. Where two fragments meet, a constant is per site, and is to be multiplied by both coverages. The adsorbate's atoms vibrate harmonically on a rigid slab, with imaginary modes and those under 50 cm⁻¹ raised to that, which understates the entropy of what is loosely bound.", "°C": [200, 300, 400], "forward": {"rev-vdW-DF2_zero_point_change_to_the_top_eV": -0.02, "rev-vdW-DF2_prefactor_over_the_top_at_300_°C_per_s": "9.8e+12", "log10_rate_constant_per_s": {"rev-vdW-DF2": [6.0, 7.3, 8.2], "r²SCAN+rVV10": [4.6, 6.2, 7.2], "optB88-vdW": [5.3, 6.7, 7.7], "RPBE": [6.9, 8.0, 8.8], "range": [2.3, 1.8, 1.6], "range_without_RPBE": [1.4, 1.1, 1.0]}}, "backward": {"rev-vdW-DF2_zero_point_change_to_the_top_eV": 0.0, "rev-vdW-DF2_prefactor_over_the_top_at_300_°C_per_s": "1.3e+13", "log10_rate_constant_per_s": {"rev-vdW-DF2": [-11.3, -7.1, -4.1], "r²SCAN+rVV10": [-10.8, -6.6, -3.7], "optB88-vdW": [-11.0, -6.8, -3.8], "RPBE": [-8.1, -4.4, -1.8], "range": [3.2, 2.7, 2.3], "range_without_RPBE": [0.5, 0.5, 0.4]}}, "from_the_gas": {"about": "Of an ideal gas that is trapped at every collision, and then either leaves or takes this step, on 15 sites a nm².", "collisions_per_site_and_s_at_10_Pa": [4300.0, 3900.0, 3600.0], "log10_chance_per_collision": {"rev-vdW-DF2": [0.0, 0.0, 0.0], "r²SCAN+rVV10": [0.0, 0.0, 0.0], "optB88-vdW": [0.0, 0.0, 0.0], "RPBE": [-16.7, -15.3, -14.3], "range": [16.7, 15.3, 14.3], "range_without_RPBE": [0.0, 0.0, 0.0]}}}, "in_rev-vdW-DF2": {"apart": {"Ru(acac)2(CO)2*": "Ru to 1 Ru; C to 1 Ru (×3); H to 1 Ru; C to 1 Al and 1 Ru; O to 1 Al (×2); C to 1 Al and 2 Ru; O to 1 Al and 1 Ru", "Ru(acac)(CO)2*": "Ru to 1 Al and 2 Ru; C to 1 Ru (×4); O to 1 Ru", "acac*": "C to 1 Ru (×3); O to 1 Al; O to 1 Al and 1 Ru"}, "along_the_path": {"before": {"eV_against_the_top_on_the_structures_mesh": -0.59, "parting_Ru1–O29_Å": 2.17, "bonded": "Ru to 1 Ru; C to 1 Ru (×3); O to 1 Al and 1 Ru (×2); O to 1 Al; C to 2 Ru; O to 1 Ru; C to 1 Al and 2 Ru"}, "top": {"eV_against_the_top_on_the_structures_mesh": 0.0, "parting_Ru1–O29_Å": 2.59, "bonded": "Ru to 1 Al and 1 Ru; C to 1 Ru (×4); O to 1 Al and 1 Ru; O to 2 Al and 1 Ru; C to 1 Al and 2 Ru; O to 1 Al"}, "after": {"eV_against_the_top_on_the_structures_mesh": -0.95, "parting_Ru1–O29_Å": 3.31, "bonded": "Ru to 1 Al and 2 Ru; C to 1 Ru (×4); O to 1 Al and 1 Ru; O to 2 Al and 1 Ru; C to 1 Al and 1 Ru; O to 1 Al"}}, "at_the_top": {"bonds_to_the_slab_Å": {"Ru1–Ru(s)": [2.63], "Ru1–Al(s)": [2.79], "C20–Ru(s)": [2.16], "O21–Al(s)": [1.95], "O21–Ru(s)": [2.18], "C22–Ru(s)": [2.26], "C24–Ru(s)": [2.1], "O29–Al(s)": [2.01, 2.35], "O29–Ru(s)": [2.24], "C30–Ru(s)": [1.98], "C32–Ru(s)": [2.01, 2.24], "C32–Al(s)": [2.18], "O33–Al(s)": [1.92]}, "own_bonds_Å": {"C2–C6": 1.5, "Ru1–O7": 2.05, "C6–O7": 1.28, "C6–C8": 1.4, "C8–C10": 1.4, "C10–C11": 1.51, "Ru1–O15": 2.05, "C10–O15": 1.28, "C16–C20": 1.51, "C20–O21": 1.37, "C20–C22": 1.48, "C22–C24": 1.44, "C24–C25": 1.49, "C24–O29": 1.38, "Ru1–C30": 1.97, "C30–O31": 1.23, "Ru1–C32": 1.99, "C32–O33": 1.29}, "bader_charge_e": -2.75, "bader_charges_e": {"Ru1": 0.84, "C2": 0.02, "C6": 0.75, "O7": -1.07, "C8": -0.05, "C10": 0.73, "C11": 0.02, "O15": -1.1, "C16": 0.03, "C20": 0.46, "O21": -1.22, "C22": -0.13, "C24": 0.43, "C25": 0.03, "O29": -1.23, "C30": 0.57, "O31": -1.12, "C32": 0.18, "O33": -1.22}, "work_function_eV": {"clean": 4.91, "with_it": 3.93}, "d_band_centre_of_the_bonded_atoms_when_clean_eV": -0.83, "largest_move_of_a_slab_atom_Å": 0.25, "wavenumbers_cm-1": "76i 16 32 54 66 85 104 109 115 121 126 136 140 162 165 178 196 216 230 235 241 247 252 252 265 290 320 326 343 376 383 400 409 416 431 435 451 462 487 505 530 553 571 608 616 646 659 773 806 824 892 924 931 935 981 983 1002 1002 1007 1015 1017 1101 1175 1177 1212 1220 1245 1265 1338 1344 1346 1347 1357 1372 1405 1417 1418 1421 1422 1423 1426 1439 1511 1524 1532 2702 2902 2946 2954 2957 2994 3002 3012 3019 3026 3032 3049 3051 3116", "structure_Å": "Ru1 0.00 0.00 2.48; C2 0.98 2.62 5.81; H3 0.11 3.28 5.68; H4 1.18 2.49 6.88; H5 1.84 3.12 5.34; C6 0.71 1.31 5.12; O7 0.45 1.44 3.87; C8 0.77 0.10 5.82; H9 0.99 0.15 6.89; C10 0.62 -1.15 5.23; C11 0.74 -2.41 6.05; H12 1.02 -2.19 7.09; H13 -0.22 -2.94 6.04; H14 1.49 -3.08 5.60; O15 0.41 -1.34 3.98; C16 4.09 -1.92 3.18; H17 4.71 -2.83 3.31; H18 3.55 -1.73 4.13; H19 4.76 -1.07 2.98; C20 3.11 -2.10 2.06; O21 2.54 -0.93 1.63; C22 2.27 -3.33 2.08; H23 2.78 -4.17 2.58; C24 0.84 -3.45 2.05; C25 0.03 -4.45 2.80; H26 -0.39 -3.98 3.71; H27 -0.84 -4.81 2.19; H28 0.63 -5.33 3.09; O29 0.17 -2.39 1.49; C30 -1.79 -0.57 1.88; O31 -2.77 -1.19 2.30; C32 -0.21 1.68 1.43; O33 -0.85 2.74 1.81; Al(s) 1.29 -0.82 0.14; Ru(s) -1.19 0.15 0.13; Ru(s) 3.81 -1.73 0.05; Ru(s) 1.38 -3.56 0.02; Al(s) -1.15 -2.57 -0.02; Al(s) -1.30 2.84 -0.05; Ru(s) 1.26 1.79 0.06"}}, "notes": ["Ru(acac)2(CO)2* is taken as it lands from the gas, with no full bond from its Ru to the slab. A form with one may be much lower, and may be the one in which it lands on another face.", "Whatever has over nine atoms other than H is in a wider cell than the rest. Each energy is taken against its own cell's clean slab.", "In RPBE the reactant lies above the free molecule at this structure, so that method's rates here mean little."], "run_times": ["a search for a fragment's poses with the learned potential PET-MAD (145 atoms): 2,619 s on 16 vCPUs (Intel Xeon).", "a search for a step's saddles with the learned potential PET-MAD (145 atoms): 2,830 s on 16 vCPUs (AMD EPYC).", "rev-vdW-DF2 search for a saddle and its ends in our DFT code, with the learned potential PET-MAD choosing the steps (145 atoms): 2,700 s on 16 vCPUs (AMD EPYC).", "rev-vdW-DF2 relaxation of a slab in our DFT code (112 atoms): 59 s on 16 vCPUs (Intel Xeon).", "rev-vdW-DF2 single point on a slab in our DFT code, with a search for lower electronic states, 3 runs (112 to 145 atoms): 66 to 2,449 s each on 16 vCPUs (AMD EPYC, Intel Xeon).", "r²SCAN+rVV10 single point on a slab in our DFT code, with a search for lower electronic states, 2 runs (112 to 145 atoms): 235 to 1,402 s each on 16 vCPUs (AMD EPYC, Intel Xeon).", "optB88-vdW single point on a slab in our DFT code, with a search for lower electronic states, 2 runs (112 to 145 atoms): 145 to 240 s each on 16 vCPUs (Intel Xeon).", "RPBE single point on a slab in our DFT code, with a search for lower electronic states, 2 runs (112 to 145 atoms): 84 to 184 s each on 16 vCPUs (Intel Xeon).", "searches for saddles and their ends with a learned potential, and not DFT (145 atoms): 34 s on one shared H100.", "rev-vdW-DF2 force constants of an adsorbate by finite differences in our DFT code, 6 runs (145 atoms): 801 to 2,938 s each on 16 vCPUs (AMD EPYC, Intel Xeon)."]}